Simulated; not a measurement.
{"formula": "KHo2CuSe4", "space_group": "Cmcm", "property": "band gap", "method": {"name": "HSE06, without phonons or spin–orbit coupling", "program": "our DFT code", "known_error": "In our tests on 80 compounds of Cu or Ag, HSE06 missed the measured gap by 0.35 eV on average, and was usually too narrow."}, "notes": ["Real 4f levels can lie within the gap, and absorb light below it.", "Coordinates of k are in the reciprocal axes of the conventional cell.", "The remaining notes are on the crystal's structure and ground state.", "Ho is calculated as trivalent, with its 4f electrons held in the core, so their moment and levels are left out. Its PAW file is pslibrary's, regenerated with an added f projector that was set by agreement with VASP."], "values": {"band_gap_eV": 1.67, "gap_type": "indirect", "valence_top_at": "Γ", "conduction_bottom_at": "zone-boundary point k = (0, 1, 0)", "least_direct_gap_eV": 1.91, "least_direct_gap_at": "zone-boundary point k = (0, 1, 0)"}, "structure": {"cell": {"a": 4.06, "b": 13.796, "c": 14.148}, "sites": [["K", "4c", 0, 0.1125, 0.25], ["Ho", "8f", 0, 0.3655, 0.0647], ["Cu", "4c", 0, 0.8399, 0.25], ["Se", "4a", 0, 0, 0], ["Se", "4c", 0, 0.4369, 0.25], ["Se", "8f", 0, 0.2664, 0.6122]], "relaxed_in": "r²SCAN+rVV10", "starting_structure": "a measured one from the Crystallography Open Database"}, "ground_state": {"method": "r²SCAN+rVV10", "program": "our DFT code", "energy_above_hull_meV_per_atom": 0, "band_gap_eV": 1.06, "magnetic_order_without_4f_moments": "none"}, "run_times": {"this_property": ["Our DFT code, HSE06 single point with band energies (16 atoms, 40 k-points, bands at 2 k-points): 2.6 min on 32 vCPUs (AMD EPYC)."]}}